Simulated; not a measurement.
{"formula": "HfNiRhZn", "space_group": "I-4m2", "property": "orbital make-up of the electronic states", "method": {"name": "r²SCAN, with Löwdin's projections of the states", "program": "our DFT code", "known_error": "In our tests on 61 crystals, our DFT code and VASP agreed within 0.05 eV on a centre and 1 point on a share nine times in ten, but another choice of orbitals often changes a share by 10 to 60% of itself, and typically moves a centre by 0.1 eV, or by 0.3 for an early metal's d and 0.7 for a metal's p."}, "notes": ["Our DFT code projects the states on free atoms' orbitals, made orthogonal by Löwdin's method, and our own script averages over energy, so counts and shares are approximate.", "A shell's centre is the mean energy of the middle 80% of its filled states, over all its element's atoms, and its marks are the means around their 10% and 90% points. Its count includes its share of the bonds, so a formally empty shell has one too.", "In our tests against measurement (in arXiv:1505.05245 and arXiv:2007.11150), r²SCAN put the d states of Zn and Cd 1.6 to 3.2 eV too high.", "Energies are from the Fermi level, and states are counted down to −12 eV, or −17 for Hf 5d and Zn 3d. A shell may have gaps between its marks, so its centre is a mean and needn't be a level. Weight in a distant band can pull a mark far out, and the centre too.", "Densities of states are of both spins, and are converged to about 5%, except beside narrow peaks and in dips. Those at the Fermi level are averaged over about 0.1 eV, so beside a steep edge they take in its tail.", "The rest of the states lies in shells that aren't named, such as most elements' outer s, or in no orbital, as between the atoms. Most metals' empty p shells aren't projected on, so their neighbours' counts and shares take in part of that weight.", "These states are calculated without spin–orbit coupling, which would split Hf 5d."], "structure": {"cell": {"a": 4.062, "c": 6.988}, "sites": [["Hf", "2a", 0, 0, 0], ["Ni", "2c", 0, 0.5, 0.25], ["Rh", "2d", 0, 0.5, 0.75], ["Zn", "2b", 0, 0, 0.5]], "relaxed_in": "r²SCAN", "starting_structure": "a calculated one from the Alexandria database"}, "values": {"filled_shells": {"Hf 5d": {"electrons_per_atom": 3.2, "centre_eV": -3.01, "lower_mark_eV": -5.9, "upper_mark_eV": -0.7}, "Ni 3d": {"electrons_per_atom": 8.9, "centre_eV": -2.13, "lower_mark_eV": -3.5, "upper_mark_eV": -1.3}, "Rh 4d": {"electrons_per_atom": 8.4, "centre_eV": -2.99, "lower_mark_eV": -4.8, "upper_mark_eV": -1.5}, "Zn 3d": {"electrons_per_atom": 9.9, "centre_eV": -7.41, "lower_mark_eV": -7.6, "upper_mark_eV": -7.0}}, "states_at_the_fermi_level_per_eV_per_atom": 0.31, "mean_states_per_eV_per_atom_in_ranges_from_the_fermi_level": {"−1.5 to 0 eV": 0.6, "−0.3 to 0 eV": 0.31, "0 to 0.3 eV": 0.36, "0 to 1.5 eV": 0.53}, "shares_at_the_fermi_level_percent": {"Hf 5d": 39, "Ni 3d": 17, "Rh 4d": 15, "Zn 3d": 1, "the rest": 27}, "states_at_the_fermi_level_per_eV_per_atom_of_its_element": {"Hf 5d": 0.49, "Ni 3d": 0.22, "Rh 4d": 0.19, "Zn 3d": 0.01}}, "ground_state": {"method": "r²SCAN", "program": "our DFT code", "energy_above_hull_meV_per_atom": 46, "magnetic_order": "none"}, "notes_on_the_results": {"notes": ["Within 1.5 eV of the Fermi level the density of states, per eV and atom and averaged over about 0.1 eV, is highest (1.66) at the lower end of that range. Within 1.5 eV of the Fermi level it is lowest (0.20) at the upper end of that range."]}, "run_times": {"this_property": ["Our DFT code, r²SCAN single point with density of states (4 atoms, 10×10×10 k-mesh, 19×19×19 k-mesh for the density of states): 55 s on 4 vCPUs (AMD EPYC)."]}}